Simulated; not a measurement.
{"formula": "Sr2Sb2O7", "space_group": "Imma", "property": "a calculation that gave no result", "of": {"calculation": "a search for hops in a learned potential", "settings": {"ion": "O", "by": "interstitial"}}, "method": {"name": "a search for hops in a learned potential, for the crystal as relaxed in r²SCAN", "program": "UPET 0.3.1, and the DFT code"}, "notes": ["The remaining notes are on the crystal's structure and ground state.", "The gap in r²SCAN is typically 20 to 30% too narrow, by our tests."], "structure": {"cell": {"a": 7.483, "b": 10.4, "c": 7.713}, "sites": [["Sr", "4a", 0, 0, 0], ["Sr", "4c", 0.25, 0.25, 0.25], ["Sb", "4b", 0, 0, 0.5], ["Sb", "4d", 0.25, 0.25, 0.75], ["O", "4e", 0, 0.25, 0.8467], ["O", "8h", 0, 0.0913, 0.2819], ["O", "16j", 0.203, 0.1188, 0.5695]], "relaxed_in": "r²SCAN", "starting_structure": "a calculated one from the Materials Project"}, "ground_state": {"method": "r²SCAN", "program": "dft", "energy_above_hull_meV_per_atom": 0, "magnetic_order": "none"}, "notes_on_the_results": {"notes": ["No barrier is given for interstitial O, since the search in the learned potential failed to reach the saddle of a hop that may decide the barrier, and a second search, in PET-OMat, gave no sound path either. So DFT had no sound path to calculate. The search ran in the learned potential PET-MAD, in a supercell of 88 atoms that repeats every 10.7 Å, with the crystal's lattice held. The interstitial and its saddles were then relaxed again in a cell of 176 atoms (12.9 Å), whose energies are given. The potential has no notion of charge. The interstitial can rest in several forms. Form A is at (0.50, 0.25, 0.48), with 1 O at 1.45 Å. Form B, which is 0.38 eV higher, is a pair of O atoms 1.44 Å apart that share one O2 site. Energies are counted from the interstitial's lowest form. The interstitial's lowest hops are one from form B to form B, of 1.16 Å along a, with its saddle at 0.61 eV; one from form A to form B, in which 2 atoms move together, by 1.85 and 0.78 Å, at 1.31 eV; one from form B to form B, in which 3 atoms move, but not in step, by 3.21, 0.80 and 0.78 Å, at 1.75 eV; one from form B to form B, in which 3 atoms move, but not in step, by 2.63, 0.80 and 0.80 Å, at 1.75 eV; one from form B to form B, in which 4 atoms move, but not in step, by 3.04, 2.23, 0.80 and 0.78 Å, at 2.07 eV. Of 69 candidate hops, 12 were followed to a saddle, and 5 of those proved to be several hops in a row. As the potential relaxes them, without DFT, the hops that it followed to a saddle cross the crystal along a at 1.75 eV, which is at best an upper limit. That figure doesn't count as a value. Halfway along, and roughly relaxed by the potential in the smaller cell, one hop whose saddle wasn't reached lies at 1.15 eV. The search broke down there, so that is no result. Its band had its highest image at 20.63 eV when given up, which is no result either. The search was then repeated with PET-OMat as the potential. As the potential relaxes them, without DFT, the hops that it followed to a saddle cross the crystal along a at 1.49 eV, which is at best an upper limit. That figure doesn't count as a value. Halfway along, and roughly relaxed by the potential in the smaller cell, one hop whose saddle wasn't reached lies at 0.92 eV. The search broke down there, so that is no result. Its band had its highest image at 17.84 eV when given up, which is no result either. Every barrier, place, length and energy here, but the perfect crystal's, comes from structures that the learned potential relaxed and DFT didn't. Fixed settings of the search for hops, unless a run says otherwise: BFGS relaxes the defect's forms to 0.015 eV/Å or for 150 steps, whichever comes first. Each hop is first relaxed halfway along, in up to 5 of the roomiest ways past the atoms in between. Only hops that may bear on a barrier, and a few more, get a band, by one of those ways. Another way gets one only if its middle lies below that band's top, so a lower way can be missed. A band starts with 5 to 9 images between its ends, and has springs of 1 eV/Å² and the improved tangent. FIRE moves it to 0.3 eV/Å or for 25 steps, and then, with its top image climbing and looser limits for the others, to 0.04 eV/Å or for 80 steps. A band that passes a resting place is split there. A top image that hasn't settled is then moved on its own, by BFGS. A hop is given up if its ends relax to other places, if over 0.12 eV/Å is left on its top image, or if an atom jumps over 2.2 Å between images. In a larger cell BFGS relaxes each form and saddle to 0.01 eV/Å or for 110 steps, with a saddle kept from moving along its unstable mode, or along its band if none is found. It counts as lost there if its fastest atom's distance to one of its 4 nearest neighbours changes by over 0.3 Å. Any band still running 120 minutes into the search is stopped, and so is any relaxation at 180 minutes. Fixed settings of the denser bands in PET-MAD: up to 12 hops that still have no saddle, and may decide the easiest path or the barrier that was asked for, get such bands from two starts, and keep the lower. Those have 7 to 35 images between their ends, whatever number the run has set, and springs of 5 eV/Å². FIRE moves them whole for up to 250 steps, and only then do their top images climb, by BFGS. They are given up 220 minutes into the search, and in this potential the search's other two limits on time are 180 minutes longer than usual. Within one search, any second potential only recalculates the energies, with no atom moved, and its figures aren't given here."]}, "run_times": {"this_calculation": ["The learned potential PET-MAD, relaxations and nudged elastic bands for an interstitial's hops, then single points of the smaller cell in PET-OMat (89 atoms, at least 12 paths, minima and saddles relaxed again with 177 atoms): 5.0 h on 16 vCPUs (AMD EPYC).", "The learned potential PET-OMat, relaxations and nudged elastic bands for an interstitial's hops, then single points of the smaller cell in PET-MAD (89 atoms, at least 19 paths, minima and saddles relaxed again with 177 atoms): 5.0 h on 16 vCPUs (AMD EPYC).", "Together these used 161 vCPU-hours."]}}